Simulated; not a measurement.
{"formula": "Li2PbGeSe4", "space_group": "I-42m", "property": "band gap", "method": {"name": "HSE06, without phonons or spin–orbit coupling, but for the values that name the coupling", "program": "dft", "known_error": "In our tests on 56 compounds of Tl, Pb or Bi, HSE06 without spin–orbit coupling missed the measured gap by 0.5 eV on average, and was usually too wide."}, "notes": ["HSE06's band edges were sought on its k-mesh, at points where the ground state's bands lie at or near their edges, and where its own levels pointed to a narrower gap. So a place that symmetry doesn't fix is usually taken from those bands, and is only rough.", "The change that spin–orbit coupling makes to the gap is from HSE06 made self-consistent with it.", "In our tests on 16 gaps under 4 eV, HSE06 with the coupling was 0.2 eV narrower than measured on average, and it can be 1 eV narrower in an ionic crystal.", "Coordinates of k are in the reciprocal axes of the conventional cell."], "structure": {"cell": {"a": 6.863, "c": 8.152}, "sites": [["Li", "4d", 0, 0.5, 0.25], ["Pb", "2a", 0, 0, 0], ["Ge", "2b", 0, 0, 0.5], ["Se", "8i", 0.1997, 0.1997, 0.3354]], "relaxed_in": "r²SCAN", "starting_structure": "a calculated one, made by putting other elements into a structure from the Materials Project or the Crystallography Open Database and relaxing it with the learned potential PET-OMat"}, "values": {"band_gap_eV": 2.37, "gap_type": "indirect", "valence_top_at": "zone-boundary point k = (0, 0, 1)", "conduction_bottom_at": "near k = (0.29, 0.29, 0.57)", "least_direct_gap_eV": 2.5, "least_direct_gap_at": "near k = (0.76, 0, 0.08)", "band_gap_with_spin_orbit_eV": 1.51, "least_direct_gap_with_spin_orbit_eV": 1.6}, "ground_state": {"method": "r²SCAN", "program": "dft", "energy_above_hull_meV_per_atom": 0, "band_gap_eV": 1.92, "band_gap_with_spin_orbit_eV": 1.16, "magnetic_order": "none"}, "run_times": {"this_property": ["HSE06 single point with band energies, 2 runs (8 atoms): 12 s (3×3×3 k-mesh, bands at 4 k-points) and 27 s (75 k-points, bands at 7 k-points) on 16 vCPUs (Intel Xeon).", "HSE06+SOC single point with band energies (8 atoms, 3×3×3 k-mesh, bands at 4 k-points): 2.2 min on 16 vCPUs (Intel Xeon).", "Together these used 45 vCPU-minutes."]}}